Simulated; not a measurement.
{"formula": "HgBr2", "space_group": "Cmc2_1", "property": "orbital make-up of the electronic states", "method": {"name": "r²SCAN+rVV10, with Löwdin's projections of the states", "program": "our DFT code", "known_error": "In our tests on 61 crystals, our DFT code and VASP agreed within 0.05 eV on a centre and 1 point on a share nine times in ten, but another choice of orbitals often changes a share by 10 to 60% of itself, and typically moves a centre by 0.1 eV, or by 0.3 for an early metal's d and 0.7 for a metal's p."}, "notes": ["Our DFT code projects the states on free atoms' orbitals, made orthogonal by Löwdin's method, and our own script averages over energy, so counts and shares are approximate.", "A shell's centre is the mean energy of the middle 80% of its filled states, over all its element's atoms, and its marks are the means around their 10% and 90% points. Its count includes its share of the bonds, so a formally empty shell has one too.", "Energies are from the valence-band top, and states are counted down to −17 eV. A shell may have gaps between its marks, so its centre is a mean and needn't be a level. Weight in a distant band can pull a mark far out, and the centre too.", "The shares of the highest filled and the lowest empty state are means over any states that are degenerate with them. Those within 0.3 eV can differ, since a flatter band nearby can outweigh that state.", "These states are calculated without spin–orbit coupling, which would split Br 4p and Hg 5d.", "The remaining notes are on the crystal's structure and ground state.", "In a crystal of molecules, the gap in r²SCAN+rVV10 was typically 35 to 45% narrower than by G₀W₀ in our tests."], "caution": "Some of these results are doubtful; see the notes after them.", "structure": {"cell": {"a": 4.403, "b": 6.862, "c": 12.515}, "sites": [["Hg", "4a", 0, 0.1616, 0], ["Br", "4a", 0, 0.1119, 0.3683], ["Br", "4a", 0, 0.4355, 0.1316]], "relaxed_in": "r²SCAN+rVV10", "starting_structure": "a measured one from the Crystallography Open Database"}, "values": {"filled_shells": {"Hg 5d": {"electrons_per_atom": 9.9, "centre_eV": -5.58, "lower_mark_eV": -6.2, "upper_mark_eV": -4.5}, "Br 4p": {"electrons_per_atom": 5.5, "centre_eV": -1.51, "lower_mark_eV": -4.1, "upper_mark_eV": -0.3}}, "shares_within_0.3_eV_of_the_valence_band_top_percent": {"Br 4p": 89, "Hg 5d": 8, "the rest": 3}, "shares_within_0.3_eV_of_the_conduction_band_bottom_percent": {"Br 4p": 39, "Hg 5d": 4, "the rest": 57}, "shares_of_the_highest_filled_state_percent": {"Br 4p": 88, "Hg 5d": 8, "the rest": 4}, "shares_of_the_lowest_empty_state_percent": {"Br 4p": 37, "Hg 5d": 5, "the rest": 58}}, "ground_state": {"method": "r²SCAN+rVV10", "program": "our DFT code", "energy_above_hull_meV_per_atom": 0, "magnetic_order": "none"}, "notes_on_the_results": {"notes": ["The rest of the states lies in shells that aren't named, such as most elements' outer s, or in no orbital, as between the atoms. At the conduction-band bottom it is so large that the named shells are a poor description. Most metals' empty p shells aren't projected on, so their neighbours' counts and shares take in part of that weight."]}, "run_times": {"this_property": ["Our DFT code, r²SCAN+rVV10 single point with density of states (6 atoms, 147 k-points, 1,125-point k-mesh for the density of states): 19 s on 16 vCPUs (AMD EPYC)."]}}